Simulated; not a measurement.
{"formula": "C10H11N3OS", "space_group": "P-1", "property": "orbital make-up of the electronic states", "method": {"name": "r²SCAN+rVV10, with Löwdin's projections of the states", "program": "our DFT code", "known_error": "In our tests on 61 crystals, our DFT code and VASP agreed within 0.05 eV on a centre and 1 point on a share nine times in ten, but another choice of orbitals often changes a share by 10 to 60% of itself, and typically moves a centre by 0.1 eV, or by 0.3 for an early metal's d and 0.7 for a metal's p."}, "notes": ["Our DFT code projects the states on free atoms' orbitals, made orthogonal by Löwdin's method, and our own script averages over energy, so counts and shares are approximate.", "A shell's centre is the mean energy of the middle 80% of its filled states, over all its element's atoms, and its marks are the means around their 10% and 90% points. Its count includes its share of the bonds, so a formally empty shell has one too.", "What a shell has below the lowest energy that is counted, as in the 2s bands of N, O and F, is left out, so its count can be short.", "Energies are from the valence-band top, and states are counted down to −12 eV. A shell may have gaps between its marks, so its centre is a mean and needn't be a level. Weight in a distant band can pull a mark far out, and the centre too.", "The shares of the highest filled and the lowest empty state are means over any states that are degenerate with them. Those within 0.3 eV can differ, since a flatter band nearby can outweigh that state.", "The rest of the states lies in shells that aren't named, such as most elements' outer s, or in no orbital, as between the atoms.", "The remaining notes are on the crystal's structure and ground state.", "In a crystal of molecules, the gap in r²SCAN+rVV10 was typically 35 to 45% narrower than by G₀W₀ in our tests."], "values": {"filled_shells": {"C 2p": {"electrons_per_atom": 2.7, "centre_eV": -4.85, "lower_mark_eV": -9.1, "upper_mark_eV": -1.7}, "H 1s": {"electrons_per_atom": 0.7, "centre_eV": -5.07, "lower_mark_eV": -9.5, "upper_mark_eV": -2.4}, "O 2p": {"electrons_per_atom": 3.9, "centre_eV": -5.68, "lower_mark_eV": -9.7, "upper_mark_eV": -2.4}, "N 2p": {"electrons_per_atom": 3.2, "centre_eV": -4.33, "lower_mark_eV": -9.6, "upper_mark_eV": -0.7}, "S 3p": {"electrons_per_atom": 4.3, "centre_eV": -1.14, "lower_mark_eV": -4.8, "upper_mark_eV": 0.0}}, "shares_within_0.3_eV_of_the_valence_band_top_percent": {"S 3p": 69, "N 2p": 15, "C 2p": 8, "O 2p": 4, "H 1s": 1, "the rest": 2}, "shares_within_0.3_eV_of_the_conduction_band_bottom_percent": {"C 2p": 60, "N 2p": 32, "O 2p": 4, "the rest": 4}, "shares_of_the_highest_filled_state_percent": {"S 3p": 54, "N 2p": 26, "C 2p": 11, "O 2p": 7, "H 1s": 1, "the rest": 1}, "shares_of_the_lowest_empty_state_percent": {"C 2p": 59, "N 2p": 32, "O 2p": 4, "the rest": 4}}, "structure": {"cell": {"a": 7.638, "b": 8.76, "c": 9.221, "alpha": 114.67, "beta": 110.93, "gamma": 94.53}, "sites": [["C", "2i", 0.0663, 0.4167, 0.323], ["C", "2i", 0.0817, 0.2912, 0.8905], ["C", "2i", 0.0967, 0.8606, 0.8382], ["C", "2i", 0.1547, 0.0504, 0.9096], ["C", "2i", 0.2276, 0.2108, 0.5611], ["C", "2i", 0.2589, 0.4, 0.0314], ["C", "2i", 0.2467, 0.2198, 0.406], ["C", "2i", 0.3347, 0.1487, 0.0536], ["C", "2i", 0.3871, 0.327, 0.1147], ["C", "2i", 0.3873, 0.1395, 0.6447], ["H", "2i", 0.0226, 0.6577, 0.1791], ["H", "2i", 0.0846, 0.1269, 0.5147], ["H", "2i", 0.2342, 0.3405, 0.6569], ["H", "2i", 0.2629, 0.0972, 0.3194], ["H", "2i", 0.2947, 0.5383, 0.0736], ["H", "2i", 0.3708, 0.3263, 0.4518], ["H", "2i", 0.3614, 0.0013, 0.5557], ["H", "2i", 0.4308, 0.0865, 0.1142], ["H", "2i", 0.3937, 0.1533, 0.7697], ["H", "2i", 0.4696, 0.7922, 0.3291], ["H", "2i", 0.5261, 0.4063, 0.2261], ["O", "2i", 0.1087, 0.6036, 0.8006], ["N", "2i", 0.0298, 0.1196, 0.8294], ["N", "2i", 0.0768, 0.254, 0.2984], ["N", "2i", 0.2124, 0.7808, 0.9026], ["S", "2i", 0.2258, 0.6077, 0.4666]], "relaxed_in": "r²SCAN+rVV10", "starting_structure": "a measured one from the Crystallography Open Database"}, "ground_state": {"method": "r²SCAN+rVV10", "program": "our DFT code", "energy_above_hull_meV_per_atom": 263, "magnetic_order": "none"}, "run_times": {"this_property": ["Our DFT code, r²SCAN+rVV10 single point with density of states (52 atoms, 4×4×4 k-mesh, 8×8×8 k-mesh for the density of states): 2.3 min on 16 vCPUs (AMD EPYC)."]}}